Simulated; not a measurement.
{"formula": "CaSc2O4", "space_group": "Fd-3m", "property": "point defect", "of": {"defect": "N on O's site"}, "method": {"name": "r²SCAN supercell at one k-point, searched from several starting structures in PBEsol, relaxed in VASP, given its energies by single points in our DFT code, corrected for its size, and set against HSE06's band edges", "program": "VASP 6.6.1 for the supercells' structures, with our DFT code for their energies, our DFT code for the band edges and the permittivity, our DFT code for the search for higher spins, and pydefect 0.10.1 for the correction", "known_error": "Twenty-four acceptors' levels were 0.26 eV from measured ones on average, and mostly too deep; formation energies were 0.5 eV off for Schottky and Frenkel pairs, nearly all in halides, and a like calculation of neutral oxygen vacancies was 0.8 eV off. All those tests but the oxygen vacancies' had VASP's energies for the supercells, and not our DFT code's. For those energies the cells weren't relaxed again in our DFT code, which would usually change the energies only slightly. A capture's relaxation and emission peak are more sensitive to that."}, "notes": ["The remaining notes are on the crystal's structure and ground state.", "The gap in r²SCAN is typically 20 to 30% too narrow, by our tests."], "values": {"host_band_gap_eV": 5.57, "stable_charges": null, "transition_levels": [{"charges": "+3/+2", "above_valence_band_eV": null, "below_conduction_band_eV": null}, {"charges": "+2/0", "above_valence_band_eV": null, "below_conduction_band_eV": null}, {"charges": "0/-1", "above_valence_band_eV": 2.18, "below_conduction_band_eV": 3.39}], "formation_energy_with_fermi_level_at_valence_band_top_eV": {"+3": null, "+2": -0.28, "+1": null, "0": 2.6, "-1": 4.78}, "formation_energy_with_fermi_level_in_mid_gap_eV": 1.99, "growth_for_these_energies": {"favours_the_defect": "most", "chemical_potentials_from_elements_at_0_K_eV": {"N": -1.03, "O": -4.21}, "in_equilibrium_with": ["the phases into which the crystal would decompose, in its place", "N₂ gas at 1000 K and 1 bar", "solid Sc₂O₃ from the Materials Project", "solid ScN from the Materials Project"]}, "unpaired_electrons": {"+3": null, "+2": 1, "0": 1, "-1": 0}, "capture_of_a_carrier": {"charge_before": 0, "captures": "electron", "zero_phonon_line_eV": 3.39, "relaxation_energy_eV": 1.12, "mean_phonon_energy_meV": 61, "huang_rhys_factor": null, "classical_barrier_to_nonradiative_capture_eV": null, "emission_peak_if_radiative_eV": 2.27, "emission_width_at_300_K_eV": 0.68}}, "structure": {"origin_choice": 2, "cell": {"a": 9.068}, "sites": [["Ca", "8a", 0.125, 0.125, 0.125], ["Sc", "16d", 0.5, 0.5, 0.5], ["O", "32e", 0.2662, 0.2662, 0.2662]], "relaxed_in": "r²SCAN", "starting_structure": "a calculated one from the Open Quantum Materials Database"}, "ground_state": {"method": "r²SCAN", "program": "our DFT code", "energy_above_hull_meV_per_atom": 25, "magnetic_order": "none"}, "notes_on_the_results": {"notes": ["Charges from +3 to −1 were calculated, in a supercell of 84 atoms whose images lie 11.1 Å apart. There, at one mean-value k-point, away from Γ, VASP relaxed 20 defect structures with PBEsol, and then, with r²SCAN, the best at each charge that the defect held. A relaxation stops, often at its first step in the second functional, once it is predicted to gain under 4 meV more in the first or 8 meV in the second, and that gain is counted. One that runs out of steps may have up to 50 meV left. The size correction (after Kumagai and Oba) uses a static permittivity of 16.3.", "Aligned by the mean electrostatic potential, HSE06's valence-band top lies 0.70 eV below r²SCAN's, and its conduction-band bottom 0.55 eV above r²SCAN's, whose gap is 4.32 eV with the supercell's settings. Unless it is said below, a deep level stays put while those edges move, so its depth changes by that edge's shift.", "The formation energies and levels are from single points in our DFT code with r²SCAN, at the same k-point, on the structures that VASP relaxed: the perfect cell's and the defect's at charges of +3, +2, +1, 0 and −1. The elements' energies are our DFT code's too, as the chemical potentials are. The structures, the spins, the orbitals that decide which states count and the relaxation that follows a capture are VASP's. So are r²SCAN's own gap and band edges above.", "A charge between +2 and 0 may be stable too.", "At a charge of −1, it has 3 Sc at 2.07 Å and 1 Ca at 2.24 Å, where O had 3 Sc at 2.13 Å and 1 Ca at 2.22 Å. At a charge of 0, with one unpaired electron and 77% of the atoms' spin on one N, it has 3 Sc at 2.19 Å and 1 Ca at 2.25 Å, where O had 3 Sc at 2.13 Å and 1 Ca at 2.22 Å. At a charge of +2, with one unpaired electron and 65% of the atoms' spin on one N, it has 1 O at 1.40 Å and 2 Sc at 2.15 Å, where O had 3 Sc at 2.13 Å and 1 Ca at 2.22 Å (of which 1 Ca is now 2.54 Å away and 1 Sc is now 2.74 Å away), and lies 0.8 Å off the site, and one O atom has moved 0.8 Å towards the defect's site. At a charge of +3, with two unpaired electrons and 57% of the atoms' spin on one N, it has 1 O at 1.30 Å and 2 Sc at 2.23 Å, where O had 3 Sc at 2.13 Å and 1 Ca at 2.22 Å (of which 1 Ca is now 2.82 Å away and 1 Sc is now 3.17 Å away), and lies 1.2 Å off the site.", "These energies put the crystal 8 meV per atom above its competing phases of other formulas, which is within the functional's error, so it is taken as level with them, which narrows the chemical potentials' range or fixes them.", "Where a closed shell's last filled and first empty orbitals lay close in energy and were at least partly localised, our DFT code relaxed it in r²SCAN both without spin and as a triplet. For the charge of +3, where they lay 0.71 eV apart, the triplet was then relaxed in VASP too, and there it lies 0.40 eV lower than the closed shell, and so takes its place. No state with opposed spins and no net moment was sought.", "At a charge of 0 the defect can capture an electron from the conduction-band bottom, which frees 3.39 eV. The atoms then move, by 1.6 amu^½ Å in mass-weighted distance, and give 1.12 eV to phonons, so the emission peaks at 2.27 eV. Of that relaxation, 0.39 eV is the correction for the cell's size, mostly for the ions' polarisation beyond it. The motion and its forces are only those within the cell. By the forces that set off that motion, the phonons' mean energy is 61 meV. That makes the band 0.62 eV wide at half its height in the cold, and 0.68 eV at 300 K. The classical barrier to capture and the Huang–Rhys factor are too sensitive to the small forces that were left on the initial structure to be given. Any error in HSE06's gap passes into these energies. Stiff modes rule the phonons' mean energy, so a Huang–Rhys factor made from it would be a lower bound. In our tests in GaN, this method's emission peaks were 0.15 to 0.9 eV too low.", "N₂ and O₂ are taken as no richer than at 1000 K and 1 bar, and all else is at 0 K. With the Fermi level near enough to the valence-band top, or less than 0.79 eV below the conduction-band bottom, its energy is below zero, so it would form until it had pushed the Fermi level back.", "Each charge's spin was chosen at a k-point that splits degenerate levels, and in PBEsol unless another came close there or a triplet was run as above, so a higher one may be the true one. Only the nearest neighbours are listed, so longer bonds may be left out. HSE06 often makes so wide a gap too narrow, by a few tenths of an eV or, in the widest, by over 2 eV, so levels may lie further from one edge or both than is given, and one just inside the true gap may be missed. The edges' error also passes into the formation energies of charged states, and of those with a shallow or localised carrier.", "With two or more holes, this defect may have a lower structure than the search found, since the atoms around it can then bond or move in more ways than were tried. So the values that this is likeliest to change aren't given, and the others are for the structures that were found.", "The remaining notes are on the crystal's structure and ground state.", "The crystal lies 25 meV per atom above another structure of this formula, a measured one (COD 1528585) in space group Pnma."]}, "run_times": {"this_property": ["Our DFT code, r²SCAN single point (14 atoms, 4×4×4 k-mesh): 6 s on 4 vCPUs (Intel Xeon).", "Our DFT code, HSE06 single point with band energies (14 atoms, 3×3×3 k-mesh, bands at 1 k-point): 11 s on 16 vCPUs (Intel Xeon).", "Our DFT code, r²SCAN single point with band energies (14 atoms, 5×5×5 k-mesh, bands at 4 k-points): 6 s on 4 vCPUs (Intel Xeon).", "Our DFT code, r²SCAN DFPT Γ-point phonons, permittivity and Born charges with their ground state (14 atoms, 4×4×4 k-mesh, further k-points of its own for the field's response): 21 s on 16 vCPUs (AMD EPYC).", "pydefect, finite-size charge corrections, 26 runs: 1 to 2 s each on 4 vCPUs, summing to 46 s.", "Our DFT code, r²SCAN relaxation of a supercell's atoms, to compare its spins, 2 runs (84 atoms, 1 k-point): 66 s (2 steps) and 4.6 min (spin-polarised, 6 steps) on 4 vCPUs (Intel Xeon).", "Our DFT code, r²SCAN single point, 6 runs (84 atoms, 1 k-point): from 32 s (charged cell) to 80 s (spin-polarised, charged cell) on 4 vCPUs (Intel Xeon), summing to 5.3 min.", "Its runs, timed or not, include those on the perfect crystal, and any on an element, but not those behind its hull of competing phases."]}}